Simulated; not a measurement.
{"material": "AlN with Zn on 33.3% of the cation sites and V on 16.7% of the cation sites, stress-free", "series": ["AlN with 16 X on cation sites and 8 V on cation sites, in a cell of 48 formula units, stress-free: the element X changes", "AlN with 16 Zn on cation sites and 8 X on cation sites, in a cell of 48 formula units, stress-free: the element X changes", "AlN with 2n Zn on cation sites and n V on cation sites, in a cell of 48 formula units, stress-free: the number n changes"], "method": "Plane-wave PAW DFT in our DFT code, with static nuclei, in a neutral periodic cell of 48 formula units, Al24Zn16V8N48. Structures were searched with the learned potential PET-MAD, which also proposed the steps, and relaxed on r²SCAN+rVV10's forces at the k-point (¼, ¼, ¼). Values in r²SCAN, PBEsol and LDA are each relaxed again in that functional, on its own lattice, and HSE06's are single points on the r²SCAN+rVV10 structures. Energies, gaps and charges are taken on four k-points that include Γ, after a search for lower electronic states, which also tries spin in the main method, and in the others if the gap is narrow. A gap is between the last filled and the first empty level there, a defect's included. The smooth cutoff is centred at 570 eV, or 510 eV in HSE06. The cell's size and c/a are free, and it keeps its hexagonal or cubic shape. The cations are in one fixed quasi-random arrangement. Coordinations are Hoppe's effective ones, with their weighted bond lengths. The layered structure is the wurtzite's own cell, relaxed with each column's mean buckling held at zero, so it needn't be a minimum. Rock salt and zinc blende have a quasi-random arrangement of their own. Two cells' levels are lined up by the mean electrostatic potential at their N atoms. There is no vibrational, surface or interface energy.", "known_errors": ["The checks against measurements give mean differences, for r²SCAN+rVV10 unless another method is named. Our marks were set beforehand. A value's is in brackets, and changes between compositions or stresses have to be within 50% of their size, with 80% going the right way.", "The lattice constant a, against AlScN and GaScN films: 0.8% off on 13 values (mark 1%); the changes are 31% off; 9 of 9 go the right way. This met our marks.", "The ratio c/a, against AlScN, AlBN, GaScN and ZnMgO films: 0.9% off on 20 values (mark 1.5%); the changes are 33% off; 12 of 12 go the right way. This met our marks.", "The HSE06 gap, against AlScN, AlBN, AlYN and ZnMgO films: 12% off on 13 values (mark 10%); the changes are 39% off; 7 of 8 go the right way. This missed our marks.", "The dopant's share past which rock salt is lower than wurtzite, against where it first appears in films: 33% off on 4 values (mark 25%). This missed our marks. It's 49% against 35 to 40% in AlScN, 37% against 58% in ZnMgO, and 19% against 30% in AlCrN.", "Other dopants weren't checked, nor the effects of vacancies or strain.", "VASP's r²SCAN+rVV10 differs by 1% on 7 energies (of 339 meV per formula unit on average).", "In undoped crystals, on 33 energies (of 350 meV per formula unit on average), the differences from the RPA are 3% for r²SCAN+rVV10, 5% for r²SCAN, 9% for PBEsol, 6% for LDA and 4% for HSE06.", "A doped cell's stress-free phases are searched twice, the second time harder. So a lower form may remain.", "Another quasi-random arrangement of the dopants changed 36 energies between phases by 5% on average, and 27 meV per formula unit at most."], "energy_over_the_wurtzite_phase_meV_per_formula_unit": {"layered hexagonal (held flat)": {"r²SCAN+rVV10": 178.4, "r²SCAN": 189.9, "PBEsol": 151.5, "LDA": 147.1, "HSE06": 191.1, "methods_agree_on_the_sign": "yes"}, "rock salt": {"r²SCAN+rVV10": 323.1, "r²SCAN": 368.8, "PBEsol": 268.6, "LDA": 259.4, "HSE06": 351.6, "methods_agree_on_the_sign": "yes"}, "zinc blende": {"r²SCAN+rVV10": 8.6, "r²SCAN": 9.1, "PBEsol": 6.3, "LDA": 6.3, "HSE06": 11.4, "methods_agree_on_the_sign": "yes"}}, "lowest_of_these": {"r²SCAN+rVV10": "wurtzite", "r²SCAN": "wurtzite", "PBEsol": "wurtzite", "LDA": "wurtzite", "HSE06": "wurtzite"}, "changes": {"from": "AlN, stress-free", "the layered hexagonal (held flat) phase's energy over the wurtzite phase's, in meV per formula unit": {"r²SCAN+rVV10": -39.0, "r²SCAN": -37.5, "PBEsol": -33.2, "LDA": -34.1, "HSE06": -24.8, "methods_agree_on_the_sign": "yes"}, "the rock salt phase's energy over the wurtzite phase's, in meV per formula unit": {"r²SCAN+rVV10": 22.2, "r²SCAN": 26.6, "PBEsol": 59.9, "LDA": 65.4, "HSE06": 61.2, "methods_agree_on_the_sign": "yes"}, "the zinc blende phase's energy over the wurtzite phase's, in meV per formula unit": {"r²SCAN+rVV10": -39.3, "r²SCAN": -39.2, "PBEsol": -38.2, "LDA": -38.8, "HSE06": -40.9, "methods_agree_on_the_sign": "yes"}, "the wurtzite phase's gap, in eV": {"r²SCAN+rVV10": -4.67, "r²SCAN": -4.67, "PBEsol": -3.96, "LDA": -4.3, "HSE06": -4.67, "methods_agree_on_the_sign": "yes"}, "the wurtzite phase's last filled and first empty levels, in eV": {"HSE06": [2.29, -2.38]}}, "phases": {"wurtzite": {"search": "PET-MAD relaxed 51 starts, of which 51 kept this phase, and r²SCAN+rVV10 refined 2.", "r²SCAN+rVV10": {"a_A": 3.166, "c_A": 5.06, "c_over_a": 1.599, "mean_u": 0.3812, "least_and_most_buckling_of_a_column_A": [0.46, 0.75], "volume_per_cation_site_A3": 21.96, "by_element": {"Al": {"coordination": 3.9, "bond_A": 1.887, "bader_charge_e": 2.5}, "V": {"coordination": 3.8, "bond_A": 1.822, "bader_charge_e": 1.98}, "Zn": {"coordination": 3.8, "bond_A": 2.0, "bader_charge_e": 1.12}, "N": {"coordination": 3.7, "bond_A": 1.9, "bader_charge_e": -1.95}}}, "r²SCAN": {"a_A": 3.172, "c_A": 5.072}, "PBEsol": {"a_A": 3.168, "c_A": 5.06}, "LDA": {"a_A": 3.14, "c_A": 5.013}, "gap_eV": {"r²SCAN+rVV10": 0.22, "r²SCAN": 0.23, "PBEsol": 0.15, "LDA": 0.12, "HSE06": 0.96}}, "layered hexagonal (held flat)": {"r²SCAN+rVV10": {"a_A": 3.32, "c_A": 4.352, "c_over_a": 1.311, "mean_u": 0.5, "least_and_most_buckling_of_a_column_A": [0.0, 0.0], "volume_per_cation_site_A3": 20.77, "by_element": {"Al": {"coordination": 4.3, "bond_A": 1.934, "bader_charge_e": 2.52}, "V": {"coordination": 4.0, "bond_A": 1.873, "bader_charge_e": 2.0}, "Zn": {"coordination": 4.2, "bond_A": 2.033, "bader_charge_e": 1.16}, "N": {"coordination": 4.1, "bond_A": 1.946, "bader_charge_e": -1.98}}}, "r²SCAN": {"a_A": 3.324, "c_A": 4.368}, "PBEsol": {"a_A": 3.322, "c_A": 4.359}, "LDA": {"a_A": 3.295, "c_A": 4.311}, "gap_eV": {"r²SCAN+rVV10": 0.43, "r²SCAN": 0.45, "PBEsol": 0.3, "LDA": 0.26, "HSE06": 1.21}, "last_filled_and_first_empty_levels'_shifts_from_the_wurtzite_phase_eV": {"HSE06": [-0.3, -0.05]}}, "rock salt": {"search": "PET-MAD relaxed 51 starts, of which 51 kept this phase, and r²SCAN+rVV10 refined 2.", "r²SCAN+rVV10": {"a_A": 4.158, "volume_per_cation_site_A3": 17.98, "by_element": {"Al": {"coordination": 5.7, "bond_A": 2.032, "bader_charge_e": 2.53}, "V": {"coordination": 4.2, "bond_A": 1.899, "bader_charge_e": 2.0}, "Zn": {"coordination": 5.7, "bond_A": 2.142, "bader_charge_e": 1.21}, "N": {"coordination": 5.3, "bond_A": 2.037, "bader_charge_e": -2.0}}}, "r²SCAN": {"a_A": 4.168}, "PBEsol": {"a_A": 4.159}, "LDA": {"a_A": 4.12}, "gap_eV": {"r²SCAN+rVV10": 0.54, "r²SCAN": 0.59, "PBEsol": 0.4, "LDA": 0.33, "HSE06": 1.33}, "last_filled_and_first_empty_levels'_shifts_from_the_wurtzite_phase_eV": {"HSE06": [-0.28, 0.09]}}, "zinc blende": {"search": "PET-MAD relaxed 51 starts, of which 51 kept this phase, and r²SCAN+rVV10 refined 2.", "r²SCAN+rVV10": {"a_A": 4.445, "volume_per_cation_site_A3": 21.96, "by_element": {"Al": {"coordination": 3.9, "bond_A": 1.883, "bader_charge_e": 2.49}, "V": {"coordination": 3.8, "bond_A": 1.812, "bader_charge_e": 1.96}, "Zn": {"coordination": 3.8, "bond_A": 2.008, "bader_charge_e": 1.1}, "N": {"coordination": 3.6, "bond_A": 1.895, "bader_charge_e": -1.94}}}, "r²SCAN": {"a_A": 4.454}, "PBEsol": {"a_A": 4.447}, "LDA": {"a_A": 4.407}, "gap_eV": {"r²SCAN+rVV10": 0.21, "r²SCAN": 0.23, "PBEsol": 0.16, "LDA": 0.14, "HSE06": 0.79}, "last_filled_and_first_empty_levels'_shifts_from_the_wurtzite_phase_eV": {"HSE06": [-0.13, -0.29]}}}, "r²SCAN+rVV10_structure_of_the_wurtzite_phase": {"cell_A": [[9.497, 0.0, 0.0], [0.0, 10.966, 0.0], [0.0, 0.0, 10.12]], "fractional_positions": {"Al": "0.9951 0.0056 0.9953; 0.1617 0.2521 0.9932; 0.9952 0.9977 0.5005; 0.1695 0.2532 0.4988; 0.9973 0.1701 0.7533; 0.1620 0.4213 0.7558; 0.0002 0.6625 0.2468; 0.9990 0.4941 0.5037; 0.9874 0.6604 0.7503; 0.3343 0.1635 0.2562; 0.5042 0.4209 0.2524; 0.4972 0.2528 0.4963; 0.4969 0.9211 0.2556; 0.5064 0.9153 0.7549; 0.8305 0.2514 0.9894; 0.6667 0.9974 0.5015; 0.8339 0.2530 0.5011; 0.6686 0.1618 0.7517; 0.8302 0.4162 0.7503; 0.6703 0.5001 0.9959; 0.8318 0.9187 0.2516; 0.6690 0.4935 0.5036; 0.8321 0.7519 0.4991; 0.6702 0.6607 0.7520", "V": "0.0028 0.1641 0.2466; 0.1629 0.7500 0.4951; 0.1626 0.9211 0.7465; 0.3312 0.1689 0.7467; 0.3324 0.6693 0.2497; 0.3355 0.6661 0.7479; 0.6665 0.1664 0.2504; 0.6695 0.6664 0.2507", "Zn": "0.1607 0.4223 0.2567; 0.9967 0.5002 0.9989; 0.1621 0.7478 0.9922; 0.1752 0.9175 0.2476; 0.3403 0.9999 0.0026; 0.5073 0.2509 0.9939; 0.3403 0.0025 0.4970; 0.5042 0.4207 0.7666; 0.3268 0.4968 0.9983; 0.5103 0.7502 0.9910; 0.3350 0.4913 0.5027; 0.5051 0.7534 0.5020; 0.6655 0.0012 0.9948; 0.8391 0.4213 0.2565; 0.8351 0.7473 0.9938; 0.8233 0.9091 0.7625", "N": "0.9947 0.0074 0.1920; 0.1622 0.2334 0.1858; 0.0012 0.1630 0.4321; 0.1573 0.4117 0.4515; 0.0140 0.0086 0.6861; 0.1664 0.2492 0.6895; 0.9991 0.1684 0.9396; 0.1641 0.4065 0.9359; 0.9988 0.5078 0.1941; 0.1713 0.7406 0.1954; 0.0028 0.6685 0.4428; 0.1548 0.9057 0.4527; 0.9981 0.4974 0.6898; 0.1632 0.7524 0.6828; 0.0021 0.6668 0.9270; 0.1557 0.9278 0.9178; 0.3426 0.0062 0.1976; 0.5064 0.2476 0.2081; 0.3309 0.1772 0.4393; 0.5115 0.4131 0.4371; 0.3294 0.0008 0.7016; 0.4944 0.2377 0.6864; 0.3240 0.1733 0.9185; 0.5050 0.4221 0.9624; 0.3428 0.5144 0.2073; 0.5013 0.7508 0.2045; 0.3198 0.6754 0.4336; 0.5104 0.9201 0.4363; 0.3241 0.5097 0.6998; 0.5002 0.7467 0.6977; 0.3324 0.6683 0.9159; 0.4990 0.9168 0.9338; 0.6655 0.0086 0.2096; 0.8357 0.2368 0.1897; 0.6698 0.1672 0.4361; 0.8340 0.4137 0.4523; 0.6584 0.0031 0.6842; 0.8344 0.2459 0.6865; 0.6759 0.1697 0.9325; 0.8231 0.4097 0.9355; 0.6626 0.5126 0.1924; 0.8297 0.7506 0.2103; 0.6773 0.6573 0.4293; 0.8345 0.9179 0.4401; 0.6725 0.5010 0.6857; 0.8300 0.7411 0.6805; 0.6702 0.6559 0.9339; 0.8419 0.9205 0.9567"}}, "run_times": ["one phase's search with PET-MAD, and its r²SCAN+rVV10 relaxations in our DFT code, 6 runs (96 atoms): 126 to 368 s each on 8 vCPUs (AMD EPYC, Intel Xeon).", "one route's r²SCAN+rVV10 relaxations and elastic bands in our DFT code, with starts and steps from PET-MAD (96 atoms): 892 s on 8 vCPUs (AMD EPYC 9755).", "r²SCAN+rVV10 single points in our DFT code, with a search for lower electronic states and Bader charges (96 atoms): 2,028 s on 8 vCPUs (Intel Xeon).", "the phases, bands and saddle relaxed again in r²SCAN, in our DFT code, with steps from PET-MAD (96 atoms): 852 s on 8 vCPUs (AMD EPYC).", "r²SCAN single points in our DFT code, with a search for lower electronic states (96 atoms): 1,839 s on 8 vCPUs (AMD EPYC).", "the phases, bands and saddle relaxed again in PBEsol, in our DFT code, with steps from PET-MAD (96 atoms): 1,068 s on 8 vCPUs (Intel Xeon).", "PBEsol single points in our DFT code, with a search for lower electronic states (96 atoms): 866 s on 8 vCPUs (Intel Xeon).", "the phases, bands and saddle relaxed again in LDA, in our DFT code, with steps from PET-MAD (96 atoms): 523 s on 8 vCPUs (Intel Xeon).", "LDA single points in our DFT code, with a search for lower electronic states (96 atoms): 1,515 s on 8 vCPUs (Intel Xeon).", "HSE06 single points in our DFT code, with a search for lower electronic states (96 atoms): 5,310 s on 16 vCPUs (AMD EPYC)."]}